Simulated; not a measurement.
{"formula": "Ca3Fe2Si3O12", "space_group": "Ia-3d", "property": "relaxed structure and ground state", "method": {"name": "AM05", "program": "VASP 6.6.1", "in_general": "The crystal is relaxed with density functional theory in VASP, a plane-wave PAW code, using AM05, a GGA functional, with spin. DFT starts from a learned potential's guess (PET-MAD or PET-OMat) where that lies near the starting structure, and from the starting structure too where the guess goes far. A few collinear magnetic orders are tried wherever a moment survives, and the relaxation keeps the starting symmetry unless such an order lowers it. All this is at 0 K, for perfectly ordered crystals, without zero-point energy, spin–orbit coupling, a Hubbard U or long-range dispersion forces. VASP gives the energies, forces and stresses, and our own optimiser moves the atoms and the cell, with the stress corrected for the finite cutoff."}, "values": {"volume_Å3_per_atom": 11.0, "density_g_per_cm3": 3.84, "band_gap_eV": 0.77, "least_direct_gap_eV": 0.77, "magnetic_order": "antiferromagnetic", "net_spin_moment_μB_per_formula_unit": 0.0, "largest_atomic_spin_moment_μB": 3.82}, "structure": {"cell": {"a": 12.072}, "sites": [["Ca", "24c", 0.125, 0, 0.25], ["Fe", "16a", 0, 0, 0], ["Si", "24d", 0.375, 0, 0.25], ["O", "96h", 0.0389, 0.0494, 0.6555]], "relaxed_in": "AM05", "starting_structure": "a measured one from the Crystallography Open Database", "before_relaxation": {"space_group": "Ia-3d", "cell": {"a": 12.064}, "sites": [["Ca", "24c", 0.125, 0, 0.25], ["Fe", "16a", 0, 0, 0], ["Si", "24d", 0.375, 0, 0.25], ["O", "96h", 0.0393, 0.0486, 0.6554]]}}, "measured": ["Measured at an unlisted temperature: a = 12.064 Å (Pilati et al., Acta Crystallographica B, 1996; COD 2101484). The relaxed volume is 0.2% larger. In the measured cell, the relaxed fractional coordinates put every atom within 0.02 Å of its measured place."], "notes_on_the_results": {"notes": ["Relaxed Ca₃Fe₂Si₃O₁₂: space group Ia-3d, 80 atoms in the primitive cell, 11.00 Å³ per atom, 3.84 g/cm³", "Neighbours: Ca has 8 O (4 at 2.36 and 4 at 2.49 Å). Fe has 6 O at 2.03 Å [FeO₆ octahedron]. Si has 4 O at 1.65 Å [SiO₄ tetrahedron, angles 102 to 113°]. O has 1 Si at 1.65 Å, 1 Fe at 2.03 Å (Si–O–Fe 133°) and 2 Ca at 2.36 and 2.49 Å. The shortest Ca–Si distance is 3.02 Å, Ca–Fe 3.37 Å, Fe–Si 3.37 Å, Ca–Ca 3.70 Å and Si–Si 3.70 Å.", "Elemental O couldn't be calculated in AM05, so there is no formation energy.", "Magnetism: antiferromagnetic, with no net moment. Spins are opposed in half of the Fe–Fe pairs at 5.23 Å and in 2/3 at 6.04 Å. The moments within atomic spheres, whose radii are about 0.4 of each atom's shortest bond and so grow with it, are Fe ±3.82, O ±0.09 μB. A doubled cell would be over our limit of 80 atoms, so spins that are one cell apart were parallel in every start.", "This is the lowest state found from five collinear starts. On the structure relaxed from parallel spins, rougher runs with fewer k-points give the states these energies in meV per Fe, by the share of Fe–Fe pairs that are opposed: this order (half at 5.23 Å), −25; all at 5.23 Å, −23; parallel, 0; no moments, +1023. With the full k-points, and relaxed only where that promised a gain, this state lies 25 meV per Fe below parallel spins. Relaxing this order promised next to no gain, so its structure is the one to which the parallel start relaxed. In the list, the state at +1023 is a metal.", "Band gap (AM05): 0.77 eV, direct, at Γ."]}, "run_times": {"this_calculation": ["The learned potential PET-OMat, first guess at the structure, which DFT may not use (80 atoms): 8 s on 4 vCPUs (Intel Xeon).", "VASP, AM05 single point, 12 runs (80 atoms): from 5.4 min (3×3×3 k-mesh, light settings) to 23 min (3×3×3 k-mesh, spin-polarised) on 32 vCPUs, summing to 2.7 h.", "The learned potential PET-OMat, finite-difference Hessian to precondition DFT's relaxation, 3 runs (80 atoms): 14 to 21 s each on 4 vCPUs (AMD EPYC), summing to 49 s.", "VASP, AM05 relaxation, 3 runs (80 atoms, 3×3×3 k-mesh): from 20 min (5 steps) to 49 min (spin-polarised, 4 steps) on 32 vCPUs (AMD EPYC), summing to 90 min.", "VASP, AM05 single point with band energies (80 atoms, 3×3×3 k-mesh, bands at 84 k-points, spin-polarised): 6.1 h on 32 vCPUs (AMD EPYC).", "Together these used 328 vCPU-hours."]}}